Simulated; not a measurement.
{"material": "Rh₂Si on 6H-SiC(0001)", "family": "contacts to silicon carbide", "design": {"semiconductor": "6H-SiC", "face": "(0001)", "contact": "Rh2Si"}, "name": "Rh₂Si on 6H-SiC(0001)", "semiconductor": "6H-SiC", "semiconductor_face": "(0001)", "contact": "Rh2Si", "contact_structure": "Co₂Si type", "contact_space_group": "Pnma", "spin": "none, so any magnetic order is left out", "terminating_element": null, "segregated_element": null, "method": "Periodic cells of alternating semiconductor and contact, each with two interfaces and its own orientation of the contact, which takes the strain. The learned potential PET-MAD chose each cell's endings and arrangement. Our DFT code then relaxed all but the semiconductor's middle in r²SCAN (PAW, 480 eV). A barrier joins r²SCAN's Fermi level to the bulk's HSE06 band edges through the electrostatic potential in that middle, with spin–orbit coupling in the valence edge. It is the named face's, and the interface energy is the mean of that face's and the opposite one's. The interface energy is against the bulk semiconductor and the strained contact, whose strain energy is the learned potential's, at the chemical potentials given, which are in the middle of any range that is left free, and against the pure element for any added atoms. That with no reservoir has each cell at the potentials that favour it least, of those that the two crystals allow. A relaxation has settled once its forces are under 0.12 eV/Å and the next step promises under 0.03 eV, or once they are under 0.35 eV/Å and two steps have gained under 0.03 eV.", "check_against_measurements": {"summary": "This method failed its comparison with measurements on such contacts. Against 8 published barriers of cleanly laid or reacted contacts on bare 6H-SiC, it was 0.39 eV off (root mean square), and 0.18 eV too high on average. Seven more, on oxygen-covered 3C-SiC, were 0.71 eV too low. Over all 15, the difference between two contacts was 0.51 eV off, which is worse than the 0.41 eV of predicting none, and had the right sign in only 12 of 23 pairs that differ by 0.2 eV or more. Most compounds, and interface energies, are unchecked. The calculated gaps are 0.11 to 0.14 eV under the measured ones in Hara's thesis (Kyoto University). So these values are this method's, and aren't known to be a real contact's.", "properties": {}}, "notes": ["on this polar face the barrier is rough, as the potential's slope in the semiconductor's middle is followed in a straight line to the face", "every interface is clean and at 0 K; the search lets the outer 3 to 4 Å of each crystal mix, which for a reactive metal can take up most or all of the contact, as that may be only 11 Å thick", "the search is short and can miss the lowest arrangement, and the barriers have no image lowering or band bending", "the k-mesh is shifted to leave out the zone's centre, so states at a band's very edge aren't sampled; a negative barrier means that the Fermi level lies in the band, and its size is rough", "VASP supplied the band edges' small steps from the k-mesh to the true extrema, and the spin–orbit shift", "the search could add or remove outer atoms, so the element that meets the contact needn't be the one that usually ends this face"], "electron_barrier_eV": 1.14, "hole_barrier_eV": 1.77, "hse06_band_gap_eV": 2.91, "interface_energy_J_per_m2": 1.33, "interface_energy_with_no_reservoir_J_per_m2": 1.71, "values_are": "means over the cells", "cells_without_a_result": 0, "barrier_standard_error_eV": 0.19, "barrier_standard_error_is": "from the 0.27 eV by which such a contact's cells usually scatter", "chemical_potentials_against_the_elements_eV": {"Si": -0.36, "C": -0.36, "Rh": -0.94}, "cells": [{"contact_face": "(100)", "contact_strains_percent": [3.8, -4.3], "area_angstrom2": 57.4, "formula": "C56Rh48Si87", "electron_barrier_eV": 1.16, "hole_barrier_eV": 1.75, "interface_energy_J_per_m2": 1.3, "rough_electron_barrier_at_the_opposite_face_eV": 0.94, "k_mesh": [4, 4, 1], "largest_force_eV_per_angstrom": 0.078, "relaxation_settled": true, "thickest_mixed_layer_angstrom": 0.0, "contact_atoms": 72, "contact_atoms_over_3.6_angstrom_from_the_semiconductors": 53, "structure_from_the_learned_potential": {"lattice_angstrom": [[-1.538, 7.993, 0.0], [-6.153, -5.329, 0.0], [0.384, 4.166, 39.15]], "species": ["Rh", "Rh", "Rh", "Rh", "Rh", "Rh", "Si", "Si", "Si", "Si", "Rh", "Rh", "Rh", "Rh", "Rh", "Rh", "Si", "Si", "Si", "Si", "Si", "Si", "Si", "C", "C", "C", "C", "C", "C", "C", "Si", "Si", "Si", "Si", "Si", "Si", "Si", "C", "C", "C", "C", "C", "C", "C", "Si", "Si", "Si", "Si", "Si", "Si", "Si", "C", "C", "C", "C", "C", "C", "C", "Si", "Si", "Si", "Si", "Si", "Si", "Si", "C", "C", "C", "C", "C", "C", "C", "Si", "Si", "Si", "Si", "Si", "Si", "Si", "C", "C", "C", "C", "C", "C", "C", "Si", "Si", "Si", "Si", "Si", "Si", "Si", "C", "C", "C", "C", "C", "C", "C", "Si", "Si", "Si", "Si", "Si", "Si", "Si", "C", "C", "C", "C", "C", "C", "C", "Si", "Si", "Si", "Si", "Si", "Si", "Si", "C", "C", "C", "C", "C", "C", "C", "Si", "Si", "Si", "Si", "Si", "Si", "Si", "Rh", "Rh", "Si", "Si", "Si", "Rh", "Rh", "Si", "Rh", "Rh", "Rh", "Rh", "Rh", "Rh", "Si", "Si", "Si", "Si", "Rh", "Rh", "Rh", "Rh", "Rh", "Rh", "Rh", "Rh", "Si", "Si", "Si", "Si", "Rh", "Rh", "Rh", "Rh", "Rh", "Rh", "Rh", "Rh", "Si", "Si", "Si", "Si", "Rh", "Rh", "Rh", "Rh", "Rh", "Rh", "Rh", "Rh", "Si", "Si", "Si", "Si", "Rh", "Rh"], "cartesian_positions_angstrom": [[-1.992, 5.101, -13.926], [-4.262, -1.551, -13.907], [-5.455, 1.289, -13.765], [-1.623, -0.055, -13.71], [-4.522, 3.983, -13.324], [-0.664, 2.703, -13.288], [-3.049, 1.909, -12.713], [-6.903, 3.264, -12.635], [-6.082, -0.588, -12.563], [-3.796, 6.004, -12.444], [-1.525, 6.52, -11.404], [-3.594, -0.181, -11.316], [-4.561, -2.846, -11.269], [-2.614, 3.837, -11.229], [-4.994, 2.389, -11.174], [-1.195, 1.149, -11.166], [-1.629, -0.71, -9.897], [-4.52, 4.269, -9.851], [-3.074, 1.812, -9.856], [-4.944, -0.96, -9.655], [-6.158, 1.306, -9.631], [-6.168, -3.086, -9.632], [-1.194, 4.522, -9.626], [-1.562, -0.878, -7.98], [-4.598, 4.428, -7.941], [-3.074, 1.783, -7.941], [-6.141, -3.525, -7.827], [-6.161, 1.74, -7.82], [-4.618, -0.909, -7.806], [-1.533, 4.471, -7.787], [-0.015, 0.001, -7.281], [-3.087, 5.346, -7.274], [-3.08, 0.007, -7.274], [-4.611, 2.658, -7.267], [-1.553, 2.677, -7.22], [-4.584, -2.679, -7.213], [-6.148, -0.015, -7.133], [-4.604, -2.676, -5.333], [-6.149, -0.004, -5.286], [-3.074, 0.006, -5.371], [-4.612, 2.665, -5.367], [-0.012, -0.003, -5.374], [-1.55, 2.665, -5.339], [-3.088, 5.341, -5.37], [-6.158, -3.557, -4.72], [-1.55, 4.444, -4.71], [-4.604, -0.893, -4.707], [-6.157, 1.785, -4.715], [-1.543, -0.884, -4.723], [-3.081, 1.775, -4.716], [-4.609, 4.437, -4.715], [-6.153, -3.553, -2.831], [-1.538, 4.441, -2.831], [-4.615, -0.888, -2.831], [-6.153, 1.776, -2.831], [-1.538, -0.888, -2.831], [-3.077, 1.776, -2.831], [-4.615, 4.441, -2.831], [-1.538, 0.888, -2.204], [-3.077, 3.553, -2.204], [-6.153, -1.776, -2.204], [-1.538, 6.217, -2.204], [-3.077, -1.776, -2.204], [-4.615, 0.888, -2.204], [-6.153, 3.553, -2.204], [-1.538, 0.888, -0.317], [-3.077, 3.553, -0.317], [-6.153, -1.776, -0.317], [-1.538, 6.217, -0.317], [-3.077, -1.776, -0.317], [-4.615, 0.888, -0.317], [-6.153, 3.553, -0.317], [-4.615, -2.664, 0.314], [-6.153, 0.0, 0.314], [-3.077, 0.0, 0.314], [-4.615, 2.664, 0.314], [0.0, 0.0, 0.314], [-1.538, 2.664, 0.314], [-3.077, 5.329, 0.314], [-4.615, -2.664, 2.206], [-6.153, 0.0, 2.206], [-3.077, 0.0, 2.206], [-4.615, 2.664, 2.206], [0.0, 0.0, 2.206], [-1.538, 2.664, 2.206], [-3.077, 5.329, 2.206], [-1.538, 0.888, 2.831], [-3.077, 3.553, 2.831], [-6.153, -1.776, 2.831], [-1.538, 6.217, 2.831], [-3.077, -1.776, 2.831], [-4.615, 0.888, 2.831], [-6.153, 3.553, 2.831], [-1.534, 0.887, 4.72], [-3.077, 3.552, 4.724], [-6.154, -1.773, 4.723], [-1.54, 6.216, 4.721], [-3.08, -1.773, 4.72], [-4.615, 0.891, 4.721], [-6.153, 3.552, 4.719], [-6.149, -3.55, 5.344], [-1.539, 4.442, 5.35], [-4.617, -0.883, 5.352], [-6.157, 1.775, 5.345], [-1.54, -0.89, 5.347], [-3.071, 1.772, 5.343], [-4.618, 4.445, 5.344], [-4.626, 4.447, 7.233], [-6.162, 1.776, 7.236], [-6.145, -3.547, 7.238], [-3.06, 1.764, 7.236], [-1.54, -0.895, 7.238], [-4.62, -0.874, 7.246], [-1.54, 4.441, 7.25], [-4.61, 2.66, 7.82], [-1.524, 2.662, 7.851], [-3.088, 5.324, 7.868], [-0.012, 0.006, 7.868], [-4.618, -2.64, 7.882], [-3.072, -0.019, 7.883], [-6.157, 0.007, 7.889], [-4.59, 2.647, 9.695], [-1.493, 2.66, 9.751], [-0.017, 0.013, 9.757], [-3.107, 5.307, 9.771], [-4.606, -2.601, 9.783], [-3.059, -0.039, 9.794], [-6.173, 0.026, 9.814], [-3.067, 1.748, 10.267], [-1.567, 4.452, 10.371], [-6.147, 1.856, 10.359], [-4.66, 4.403, 10.395], [-6.064, -3.57, 10.44], [-1.496, -0.937, 10.498], [-4.628, -0.822, 10.547], [-1.699, 2.608, 11.977], [-5.722, 3.693, 12.417], [-6.398, 1.387, 12.684], [-2.464, 0.417, 12.785], [-3.366, 4.274, 12.855], [-2.587, 6.512, 12.847], [-4.713, -0.25, 12.916], [-5.589, -2.408, 13.012], [-3.849, 2.233, 13.896], [-0.329, 0.958, 13.945], [-1.17, 4.298, 14.134], [-3.411, -2.397, 14.207], [-6.422, 1.499, 14.95], [-2.648, 0.071, 15.116], [-5.666, 3.65, 15.322], [-1.849, 2.32, 15.335], [-2.592, 6.282, 15.478], [-4.971, -0.356, 15.539], [-3.365, 4.119, 15.939], [-5.669, -2.551, 15.897], [-0.393, 0.235, 16.708], [-4.277, 1.608, 16.72], [-3.239, -1.698, 17.045], [-7.056, -0.301, 16.975], [-1.79, 2.464, 17.669], [-5.644, 3.8, 17.685], [-2.544, 0.295, 18.09], [-6.395, 1.638, 18.13], [-3.305, 4.314, 18.299], [-5.617, -2.341, 18.281], [-2.566, 6.472, 18.754], [-4.862, -0.188, 18.745], [-6.287, -4.296, 19.439], [-3.986, 2.368, 19.447], [-3.492, -2.421, 19.749], [-1.18, 4.238, 19.727], [-2.604, 0.127, 20.463], [-6.453, 1.454, 20.478], [-1.855, 2.298, 20.868], [-5.7, 3.626, 20.879], [-2.627, 6.3, 21.103], [-4.929, -0.367, 21.092], [-3.374, 4.124, 21.498], [-5.686, -2.54, 21.493], [-0.4, 0.278, 22.201], [-4.247, 1.595, 22.217], [-3.247, -1.672, 22.504], [-7.071, -0.345, 22.503], [-1.788, 2.482, 23.225], [-5.636, 3.801, 23.235], [-2.553, 0.307, 23.521], [-6.39, 1.63, 23.543], [-3.286, 4.344, 23.83], [-5.611, -2.313, 23.83], [-2.55, 6.505, 24.202], [-4.877, -0.164, 24.255]]}, "structure_relaxed_in_r2scan": {"lattice_angstrom": [[-1.538, 7.993, 0.0], [-6.153, -5.329, 0.0], [0.388, 4.151, 39.143]], "species": ["Rh", "Rh", "Rh", "Rh", "Rh", "Rh", "Si", "Si", "Si", "Si", "Rh", "Rh", "Rh", "Rh", "Rh", "Rh", "Si", "Si", "Si", "Si", "Si", "Si", "Si", "C", "C", "C", "C", "C", "C", "C", "Si", "Si", "Si", "Si", "Si", "Si", "Si", "C", "C", "C", "C", "C", "C", "C", "Si", "Si", "Si", "Si", "Si", "Si", "Si", "C", "C", "C", "C", "C", "C", "C", "Si", "Si", "Si", "Si", "Si", "Si", "Si", "C", "C", "C", "C", "C", "C", "C", "Si", "Si", "Si", "Si", "Si", "Si", "Si", "C", "C", "C", "C", "C", "C", "C", "Si", "Si", "Si", "Si", "Si", "Si", "Si", "C", "C", "C", "C", "C", "C", "C", "Si", "Si", "Si", "Si", "Si", "Si", "Si", "C", "C", "C", "C", "C", "C", "C", "Si", "Si", "Si", "Si", "Si", "Si", "Si", "C", "C", "C", "C", "C", "C", "C", "Si", "Si", "Si", "Si", "Si", "Si", "Si", "Rh", "Rh", "Si", "Si", "Si", "Rh", "Rh", "Si", "Rh", "Rh", "Rh", "Rh", "Rh", "Rh", "Si", "Si", "Si", "Si", "Rh", "Rh", "Rh", "Rh", "Rh", "Rh", "Rh", "Rh", "Si", "Si", "Si", "Si", "Rh", "Rh", "Rh", "Rh", "Rh", "Rh", "Rh", "Rh", "Si", "Si", "Si", "Si", "Rh", "Rh", "Rh", "Rh", "Rh", "Rh", "Rh", "Rh", "Si", "Si", "Si", "Si", "Rh", "Rh"], "cartesian_positions_angstrom": [[-2.011, 5.094, -13.916], [-4.251, -1.511, -13.861], [-5.436, 1.334, -13.757], [-1.608, -0.014, -13.713], [-4.55, 4.003, -13.326], [-0.653, 2.7, -13.288], [-3.042, 1.951, -12.704], [-6.893, 3.28, -12.662], [-6.096, -0.554, -12.628], [-3.786, 6.039, -12.474], [-1.501, 6.502, -11.42], [-3.564, -0.21, -11.296], [-4.568, -2.831, -11.241], [-2.644, 3.894, -11.223], [-4.974, 2.399, -11.162], [-1.196, 1.13, -11.171], [-1.606, -0.724, -9.906], [-4.542, 4.279, -9.837], [-3.064, 1.808, -9.869], [-4.931, -0.966, -9.642], [-6.132, 1.281, -9.638], [-6.2, -3.068, -9.639], [-1.196, 4.497, -9.615], [-1.562, -0.886, -7.98], [-4.605, 4.422, -7.925], [-3.073, 1.782, -7.941], [-6.142, -3.523, -7.83], [-6.166, 1.734, -7.826], [-4.625, -0.911, -7.791], [-1.529, 4.467, -7.775], [-0.013, -0.002, -7.294], [-3.086, 5.339, -7.276], [-3.08, 0.004, -7.283], [-4.613, 2.652, -7.276], [-1.551, 2.672, -7.22], [-4.59, -2.682, -7.212], [-6.152, -0.014, -7.132], [-4.605, -2.678, -5.327], [-6.148, -0.008, -5.281], [-3.071, 0.005, -5.369], [-4.612, 2.662, -5.364], [-0.009, -0.006, -5.374], [-1.548, 2.661, -5.333], [-3.087, 5.339, -5.363], [-6.156, -3.561, -4.724], [-1.55, 4.442, -4.713], [-4.602, -0.895, -4.712], [-6.155, 1.781, -4.721], [-1.541, -0.885, -4.729], [-3.081, 1.772, -4.722], [-4.609, 4.436, -4.72], [-6.153, -3.553, -2.831], [-1.538, 4.441, -2.831], [-4.615, -0.888, -2.831], [-6.153, 1.776, -2.831], [-1.538, -0.888, -2.831], [-3.077, 1.776, -2.831], [-4.615, 4.441, -2.831], [-1.538, 0.888, -2.204], [-3.077, 3.553, -2.204], [-6.153, -1.776, -2.204], [-1.538, 6.217, -2.204], [-3.077, -1.776, -2.204], [-4.615, 0.888, -2.204], [-6.153, 3.553, -2.204], [-1.538, 0.888, -0.317], [-3.077, 3.553, -0.317], [-6.153, -1.776, -0.317], [-1.538, 6.217, -0.317], [-3.077, -1.776, -0.317], [-4.615, 0.888, -0.317], [-6.153, 3.553, -0.317], [-4.615, -2.664, 0.314], [-6.153, 0.0, 0.314], [-3.077, 0.0, 0.314], [-4.615, 2.664, 0.314], [0.0, 0.0, 0.314], [-1.538, 2.664, 0.314], [-3.077, 5.329, 0.314], [-4.615, -2.664, 2.206], [-6.153, 0.0, 2.206], [-3.077, 0.0, 2.206], [-4.615, 2.664, 2.206], [0.0, 0.0, 2.206], [-1.538, 2.664, 2.206], [-3.077, 5.329, 2.206], [-1.538, 0.888, 2.831], [-3.077, 3.553, 2.831], [-6.153, -1.776, 2.831], [-1.538, 6.217, 2.831], [-3.077, -1.776, 2.831], [-4.615, 0.888, 2.831], [-6.153, 3.553, 2.831], [-1.535, 0.887, 4.715], [-3.079, 3.554, 4.72], [-6.154, -1.774, 4.718], [-1.541, 6.216, 4.717], [-3.081, -1.773, 4.717], [-4.616, 0.893, 4.717], [-6.156, 3.554, 4.717], [-6.152, -3.549, 5.348], [-1.54, 4.441, 5.35], [-4.618, -0.88, 5.35], [-6.159, 1.776, 5.347], [-1.541, -0.89, 5.347], [-3.071, 1.774, 5.343], [-4.621, 4.445, 5.346], [-4.63, 4.447, 7.231], [-6.166, 1.779, 7.233], [-6.15, -3.543, 7.237], [-3.063, 1.769, 7.229], [-1.541, -0.894, 7.231], [-4.621, -0.869, 7.236], [-1.543, 4.44, 7.244], [-4.611, 2.659, 7.826], [-1.528, 2.664, 7.859], [-3.092, 5.325, 7.871], [-0.016, 0.011, 7.872], [-4.622, -2.631, 7.884], [-3.072, -0.016, 7.885], [-6.162, 0.007, 7.889], [-4.592, 2.646, 9.697], [-1.498, 2.664, 9.758], [-0.021, 0.02, 9.753], [-3.113, 5.312, 9.768], [-4.612, -2.586, 9.776], [-3.057, -0.03, 9.79], [-6.178, 0.033, 9.802], [-3.072, 1.751, 10.273], [-1.572, 4.461, 10.363], [-6.156, 1.858, 10.361], [-4.667, 4.41, 10.389], [-6.061, -3.563, 10.439], [-1.495, -0.932, 10.511], [-4.632, -0.808, 10.555], [-1.68, 2.606, 11.97], [-5.715, 3.711, 12.399], [-6.374, 1.404, 12.669], [-2.455, 0.411, 12.778], [-3.378, 4.287, 12.863], [-2.556, 6.506, 12.875], [-4.719, -0.248, 12.94], [-5.568, -2.414, 13.052], [-3.832, 2.22, 13.851], [-0.326, 0.955, 13.93], [-1.179, 4.287, 14.103], [-3.403, -2.416, 14.208], [-6.408, 1.498, 14.925], [-2.649, 0.074, 15.103], [-5.651, 3.638, 15.357], [-1.851, 2.313, 15.318], [-2.586, 6.269, 15.47], [-4.966, -0.376, 15.549], [-3.356, 4.094, 15.944], [-5.676, -2.579, 15.895], [-0.376, 0.204, 16.718], [-4.302, 1.59, 16.736], [-3.228, -1.715, 16.987], [-7.048, -0.302, 16.923], [-1.79, 2.449, 17.657], [-5.642, 3.801, 17.718], [-2.544, 0.276, 18.083], [-6.393, 1.618, 18.133], [-3.294, 4.296, 18.307], [-5.63, -2.352, 18.281], [-2.564, 6.473, 18.764], [-4.852, -0.198, 18.753], [-6.292, -4.306, 19.46], [-3.983, 2.355, 19.463], [-3.487, -2.422, 19.721], [-1.175, 4.228, 19.692], [-2.605, 0.118, 20.475], [-6.452, 1.448, 20.49], [-1.848, 2.295, 20.874], [-5.697, 3.627, 20.882], [-2.616, 6.308, 21.118], [-4.921, -0.355, 21.11], [-3.369, 4.125, 21.479], [-5.68, -2.534, 21.479], [-0.396, 0.299, 22.22], [-4.232, 1.62, 22.226], [-3.234, -1.691, 22.488], [-7.076, -0.359, 22.479], [-1.786, 2.499, 23.246], [-5.633, 3.813, 23.255], [-2.543, 0.307, 23.503], [-6.386, 1.629, 23.516], [-3.288, 4.35, 23.823], [-5.607, -2.319, 23.827], [-2.534, 6.505, 24.186], [-4.871, -0.161, 24.201]]}}, {"contact_face": "(001)", "contact_strains_percent": [4.6, -2.3], "area_angstrom2": 65.6, "formula": "C72Rh47Si105", "electron_barrier_eV": 1.11, "hole_barrier_eV": 1.79, "interface_energy_J_per_m2": 1.36, "rough_electron_barrier_at_the_opposite_face_eV": 1.26, "k_mesh": [6, 2, 1], "largest_force_eV_per_angstrom": 0.108, "relaxation_settled": true, "thickest_mixed_layer_angstrom": 0.5, "contact_atoms": 71, "contact_atoms_over_3.6_angstrom_from_the_semiconductors": 50, "structure_from_the_learned_potential": {"lattice_angstrom": [[0.0, 5.329, 0.0], [-12.307, 0.0, 0.0], [-4.093, -2.413, 39.586]], "species": ["Rh", "Rh", "Rh", "Si", "Si", "Si", "Rh", "Rh", "Rh", "Rh", "Si", "Si", "Si", "Rh", "Rh", "Rh", "Rh", "Rh", "Si", "Si", "Si", "Si", "Si", "Si", "Si", "Si", "C", "C", "C", "C", "C", "C", "C", "C", "Si", "Si", "Si", "Si", "Si", "Si", "Si", "Si", "C", "C", "C", "C", "C", "C", "C", "C", "Si", "Si", "Si", "Si", "Si", "Si", "Si", "Si", "C", "C", "C", "C", "C", "C", "C", "C", "Si", "Si", "Si", "Si", "Si", "Si", "Si", "Si", "C", "C", "C", "C", "C", "C", "C", "C", "Si", "Si", "Si", "Si", "Si", "Si", "Si", "Si", "C", "C", "C", "C", "C", "C", "C", "C", "Si", "Si", "Si", "Si", "Si", "Si", "Si", "Si", "C", "C", "C", "C", "C", "C", "C", "C", "Si", "Si", "Si", "Si", "Si", "Si", "Si", "Si", "C", "C", "C", "C", "C", "C", "C", "C", "Si", "Si", "Si", "Si", "Si", "Si", "Si", "Si", "C", "C", "C", "C", "C", "C", "C", "C", "Si", "Si", "Si", "Si", "Si", "Si", "Si", "Si", "C", "C", "C", "C", "C", "C", "C", "C", "Si", "Si", "Si", "Si", "Si", "Si", "Si", "Si", "Rh", "Rh", "Si", "Rh", "Si", "Si", "Rh", "Rh", "Rh", "Si", "Rh", "Rh", "Si", "Si", "Si", "Rh", "Rh", "Rh", "Rh", "Rh", "Rh", "Si", "Si", "Si", "Rh", "Rh", "Rh", "Rh", "Rh", "Rh", "Si", "Si", "Si", "Rh", "Rh", "Rh", "Rh", "Rh", "Rh", "Si", "Si", "Si", "Rh", "Rh", "Rh", "Rh", "Rh", "Rh", "Si", "Si", "Si", "Rh", "Rh", "Rh"], "cartesian_positions_angstrom": [[-12.304, 2.088, -16.649], [-4.146, 2.219, -16.454], [-8.194, 2.216, -16.472], [-10.252, 3.413, -15.899], [-2.088, 3.417, -15.866], [-6.175, 3.411, -15.856], [-6.168, 0.345, -15.664], [-2.092, 0.405, -15.647], [-10.219, 0.4, -15.656], [-12.314, 4.041, -14.723], [-12.306, 1.052, -14.545], [-8.361, 1.23, -14.4], [-3.943, 1.232, -14.389], [-4.191, 4.193, -13.962], [-8.111, 4.193, -13.963], [-6.15, 2.117, -13.693], [-1.872, 2.31, -13.63], [-10.435, 2.308, -13.639], [-12.306, 3.612, -12.376], [-7.372, 0.568, -12.318], [-4.94, 0.565, -12.315], [-6.156, 3.824, -12.272], [-9.621, 3.928, -12.211], [-2.688, 3.929, -12.206], [-10.972, 0.58, -12.138], [-1.338, 0.578, -12.134], [-4.599, 0.873, -10.467], [-7.709, 0.873, -10.469], [-12.307, 3.538, -10.403], [-6.154, 3.558, -10.396], [-9.259, 3.574, -10.382], [-3.049, 3.573, -10.378], [-1.504, 0.884, -10.289], [-10.802, 0.886, -10.291], [-9.246, 1.78, -9.819], [-3.062, 1.78, -9.817], [-6.154, 1.773, -9.821], [-4.6, 4.437, -9.767], [-7.708, 4.437, -9.769], [-12.307, 1.788, -9.706], [-10.792, 4.438, -9.703], [-1.517, 4.437, -9.701], [-6.155, 1.771, -7.919], [-9.223, 1.776, -7.904], [-3.085, 1.776, -7.902], [-4.614, 4.442, -7.884], [-7.695, 4.444, -7.886], [-10.777, 4.433, -7.834], [-1.531, 4.433, -7.832], [-12.307, 1.786, -7.829], [-4.618, 2.66, -7.258], [-7.691, 2.661, -7.258], [-6.154, 0.001, -7.253], [-9.23, 0.005, -7.24], [-3.078, 0.005, -7.24], [-10.76, 2.658, -7.219], [-1.548, 2.658, -7.219], [-12.307, 0.003, -7.204], [-9.228, 0.003, -5.348], [-10.764, 2.661, -5.334], [-6.155, 5.331, -5.358], [-7.69, 2.664, -5.359], [-3.081, 5.331, -5.348], [-4.619, 2.664, -5.359], [-0.001, -0.002, -5.325], [-1.546, 2.661, -5.333], [-10.764, 4.44, -4.714], [-0.001, 1.776, -4.712], [-7.691, 4.441, -4.724], [-9.226, 1.776, -4.717], [-4.618, 4.44, -4.724], [-6.154, 1.777, -4.724], [-1.543, 4.44, -4.714], [-3.082, 1.776, -4.716], [-10.768, 4.441, -2.831], [0.0, 1.776, -2.831], [-7.692, 4.441, -2.831], [-9.23, 1.776, -2.831], [-4.615, 4.441, -2.831], [-6.153, 1.776, -2.831], [-1.538, 4.441, -2.831], [-3.077, 1.776, -2.831], [0.0, 3.553, -2.204], [-1.538, 0.888, -2.204], [-9.23, 3.553, -2.204], [-10.768, 0.888, -2.204], [-6.153, 3.553, -2.204], [-7.692, 0.888, -2.204], [-3.077, 3.553, -2.204], [-4.615, 0.888, -2.204], [0.0, 3.553, -0.317], [-1.538, 0.888, -0.317], [-9.23, 3.553, -0.317], [-10.768, 0.888, -0.317], [-6.153, 3.553, -0.317], [-7.692, 0.888, -0.317], [-3.077, 3.553, -0.317], [-4.615, 0.888, -0.317], [-9.23, 0.0, 0.314], [-10.768, 2.664, 0.314], [-6.153, 5.329, 0.314], [-7.692, 2.664, 0.314], [-3.077, 5.329, 0.314], [-4.615, 2.664, 0.314], [0.0, 0.0, 0.314], [-1.538, 2.664, 0.314], [-9.23, 0.0, 2.206], [-10.768, 2.664, 2.206], [-6.153, 5.329, 2.206], [-7.692, 2.664, 2.206], [-3.077, 5.329, 2.206], [-4.615, 2.664, 2.206], [0.0, 0.0, 2.206], [-1.538, 2.664, 2.206], [0.0, 3.553, 2.831], [-1.538, 0.888, 2.831], [-9.23, 3.553, 2.831], [-10.768, 0.888, 2.831], [-6.153, 3.553, 2.831], [-7.692, 0.888, 2.831], [-3.077, 3.553, 2.831], [-4.615, 0.888, 2.831], [0.0, 3.553, 4.721], [-1.538, 0.888, 4.72], [-9.228, 3.554, 4.725], [-10.768, 0.888, 4.721], [-6.153, 3.552, 4.725], [-7.692, 0.888, 4.72], [-3.078, 3.555, 4.724], [-4.615, 0.889, 4.72], [-10.768, 4.441, 5.344], [0.0, 1.776, 5.341], [-7.688, 4.445, 5.352], [-9.23, 1.776, 5.345], [-4.619, 4.445, 5.351], [-6.154, 1.772, 5.348], [-1.538, 4.442, 5.343], [-3.076, 1.776, 5.344], [-6.154, 1.768, 7.239], [-3.073, 1.775, 7.237], [-9.235, 1.774, 7.239], [-1.534, 4.442, 7.238], [-10.773, 4.442, 7.238], [-7.689, 4.451, 7.246], [-4.618, 4.451, 7.246], [-12.306, 1.777, 7.238], [-4.621, 2.672, 7.844], [-7.687, 2.672, 7.844], [-10.769, 2.67, 7.852], [-1.538, 2.67, 7.849], [-3.071, 5.321, 7.869], [-9.236, 5.32, 7.872], [-12.306, 5.332, 7.867], [-6.154, 5.328, 7.916], [-7.687, 2.679, 9.719], [-4.623, 2.679, 9.719], [-1.526, 2.672, 9.746], [-10.786, 2.673, 9.75], [-3.055, 5.313, 9.778], [-9.256, 5.312, 9.782], [-12.308, 0.012, 9.786], [-6.155, 5.325, 9.848], [-9.191, 1.765, 10.289], [-3.118, 1.764, 10.288], [-12.308, 1.78, 10.376], [-6.155, 1.834, 10.403], [-1.513, 4.448, 10.477], [-10.797, 4.447, 10.485], [-4.563, 4.414, 10.488], [-7.744, 4.414, 10.492], [-1.897, 2.637, 12.08], [-10.395, 2.637, 12.088], [-6.145, 0.057, 12.581], [-6.146, 2.281, 12.728], [-8.388, 1.44, 12.866], [-3.902, 1.438, 12.867], [-4.164, 4.334, 12.879], [-8.123, 4.332, 12.889], [-12.296, 4.387, 12.907], [-12.3, 1.334, 12.94], [-10.232, 0.647, 14.11], [-2.058, 0.647, 14.11], [-2.043, 3.635, 14.261], [-10.242, 3.638, 14.272], [-6.153, 3.903, 14.561], [-4.162, 2.415, 14.975], [-8.131, 2.407, 14.981], [-12.294, 2.403, 15.005], [-4.257, 5.072, 15.68], [-8.059, 5.065, 15.704], [-12.296, 5.04, 15.743], [-2.043, 1.001, 16.459], [-6.156, 0.983, 16.47], [-10.248, 0.999, 16.462], [-2.07, 3.359, 16.623], [-6.153, 3.314, 16.788], [-10.219, 3.36, 16.637], [-4.08, 1.636, 17.723], [-8.222, 1.64, 17.741], [-12.297, 1.66, 17.734], [-4.08, 4.033, 17.872], [-8.215, 4.033, 17.927], [-12.298, 4.015, 17.908], [-2.036, 5.291, 18.606], [-6.16, 5.302, 18.662], [-10.258, 5.298, 18.624], [-2.034, 2.631, 19.374], [-6.168, 2.608, 19.434], [-10.249, 2.645, 19.394], [-4.104, 1.323, 20.088], [-8.212, 1.365, 20.137], [-12.296, 1.365, 20.119], [-4.095, 4.298, 20.24], [-8.212, 4.332, 20.318], [-12.297, 4.328, 20.299], [-2.038, 0.672, 21.337], [-6.166, 0.664, 21.384], [-10.26, 0.69, 21.358], [-2.038, 3.638, 21.545], [-6.16, 3.644, 21.57], [-10.257, 3.65, 21.575], [-4.095, 2.367, 22.229], [-8.21, 2.384, 22.314], [-12.304, 2.381, 22.298]]}, "structure_relaxed_in_r2scan": {"lattice_angstrom": [[0.0, 5.329, 0.0], [-12.307, 0.0, 0.0], [-4.087, -2.427, 39.601]], "species": ["Rh", "Rh", "Rh", "Si", "Si", "Si", "Rh", "Rh", "Rh", "Rh", "Si", "Si", "Si", "Rh", "Rh", "Rh", "Rh", "Rh", "Si", "Si", "Si", "Si", "Si", "Si", "Si", "Si", "C", "C", "C", "C", "C", "C", "C", "C", "Si", "Si", "Si", "Si", "Si", "Si", "Si", "Si", "C", "C", "C", "C", "C", "C", "C", "C", "Si", "Si", "Si", "Si", "Si", "Si", "Si", "Si", "C", "C", "C", "C", "C", "C", "C", "C", "Si", "Si", "Si", "Si", "Si", "Si", "Si", "Si", "C", "C", "C", "C", "C", "C", "C", "C", "Si", "Si", "Si", "Si", "Si", "Si", "Si", "Si", "C", "C", "C", "C", "C", "C", "C", "C", "Si", "Si", "Si", "Si", "Si", "Si", "Si", "Si", "C", "C", "C", "C", "C", "C", "C", "C", "Si", "Si", "Si", "Si", "Si", "Si", "Si", "Si", "C", "C", "C", "C", "C", "C", "C", "C", "Si", "Si", "Si", "Si", "Si", "Si", "Si", "Si", "C", "C", "C", "C", "C", "C", "C", "C", "Si", "Si", "Si", "Si", "Si", "Si", "Si", "Si", "C", "C", "C", "C", "C", "C", "C", "C", "Si", "Si", "Si", "Si", "Si", "Si", "Si", "Si", "Rh", "Rh", "Si", "Rh", "Si", "Si", "Rh", "Rh", "Rh", "Si", "Rh", "Rh", "Si", "Si", "Si", "Rh", "Rh", "Rh", "Rh", "Rh", "Rh", "Si", "Si", "Si", "Rh", "Rh", "Rh", "Rh", "Rh", "Rh", "Si", "Si", "Si", "Rh", "Rh", "Rh", "Rh", "Rh", "Rh", "Si", "Si", "Si", "Rh", "Rh", "Rh", "Rh", "Rh", "Rh", "Si", "Si", "Si", "Rh", "Rh", "Rh"], "cartesian_positions_angstrom": [[-12.31, 2.102, -16.666], [-4.134, 2.224, -16.446], [-8.193, 2.216, -16.461], [-10.248, 3.426, -15.895], [-2.073, 3.43, -15.874], [-6.17, 3.417, -15.848], [-6.164, 0.353, -15.679], [-2.088, 0.425, -15.676], [-10.228, 0.423, -15.686], [-12.307, 4.025, -14.736], [-12.307, 1.015, -14.576], [-8.368, 1.208, -14.403], [-3.945, 1.21, -14.394], [-4.192, 4.221, -13.959], [-8.112, 4.222, -13.951], [-6.155, 2.12, -13.696], [-1.86, 2.272, -13.645], [-10.446, 2.271, -13.649], [-12.309, 3.683, -12.386], [-7.356, 0.588, -12.304], [-4.955, 0.585, -12.302], [-6.155, 3.826, -12.287], [-9.627, 3.878, -12.214], [-2.683, 3.879, -12.214], [-10.946, 0.593, -12.119], [-1.359, 0.592, -12.118], [-4.602, 0.872, -10.454], [-7.706, 0.874, -10.455], [-12.307, 3.545, -10.404], [-6.155, 3.557, -10.404], [-9.258, 3.572, -10.38], [-3.05, 3.572, -10.38], [-1.509, 0.885, -10.28], [-10.799, 0.884, -10.28], [-9.244, 1.779, -9.809], [-3.064, 1.779, -9.81], [-6.154, 1.775, -9.816], [-4.602, 4.436, -9.769], [-7.707, 4.436, -9.77], [-12.307, 1.795, -9.707], [-10.788, 4.438, -9.7], [-1.519, 4.438, -9.701], [-6.154, 1.771, -7.91], [-9.221, 1.777, -7.894], [-3.087, 1.776, -7.894], [-4.614, 4.441, -7.882], [-7.694, 4.442, -7.883], [-10.777, 4.431, -7.83], [-1.531, 4.432, -7.83], [-12.308, 1.788, -7.826], [-4.618, 2.661, -7.258], [-7.69, 2.661, -7.258], [-6.154, 0.001, -7.256], [-9.229, 0.005, -7.243], [-3.079, 0.004, -7.243], [-10.761, 2.657, -7.221], [-1.548, 2.657, -7.221], [-12.307, 0.004, -7.211], [-9.227, 0.001, -5.346], [-10.762, 2.66, -5.332], [-6.154, 5.332, -5.356], [-7.689, 2.665, -5.356], [-3.08, 5.33, -5.346], [-4.618, 2.665, -5.356], [-0.0, -0.001, -5.327], [-1.545, 2.66, -5.332], [-10.765, 4.44, -4.717], [-0.0, 1.776, -4.714], [-7.689, 4.441, -4.726], [-9.225, 1.775, -4.719], [-4.618, 4.441, -4.726], [-6.153, 1.777, -4.726], [-1.542, 4.44, -4.717], [-3.082, 1.775, -4.719], [-10.768, 4.441, -2.831], [0.0, 1.776, -2.831], [-7.692, 4.441, -2.831], [-9.23, 1.776, -2.831], [-4.615, 4.441, -2.831], [-6.153, 1.776, -2.831], [-1.538, 4.441, -2.831], [-3.077, 1.776, -2.831], [0.0, 3.553, -2.204], [-1.538, 0.888, -2.204], [-9.23, 3.553, -2.204], [-10.768, 0.888, -2.204], [-6.153, 3.553, -2.204], [-7.692, 0.888, -2.204], [-3.077, 3.553, -2.204], [-4.615, 0.888, -2.204], [0.0, 3.553, -0.317], [-1.538, 0.888, -0.317], [-9.23, 3.553, -0.317], [-10.768, 0.888, -0.317], [-6.153, 3.553, -0.317], [-7.692, 0.888, -0.317], [-3.077, 3.553, -0.317], [-4.615, 0.888, -0.317], [-9.23, 0.0, 0.314], [-10.768, 2.664, 0.314], [-6.153, 5.329, 0.314], [-7.692, 2.664, 0.314], [-3.077, 5.329, 0.314], [-4.615, 2.664, 0.314], [0.0, 0.0, 0.314], [-1.538, 2.664, 0.314], [-9.23, 0.0, 2.206], [-10.768, 2.664, 2.206], [-6.153, 5.329, 2.206], [-7.692, 2.664, 2.206], [-3.077, 5.329, 2.206], [-4.615, 2.664, 2.206], [0.0, 0.0, 2.206], [-1.538, 2.664, 2.206], [0.0, 3.553, 2.831], [-1.538, 0.888, 2.831], [-9.23, 3.553, 2.831], [-10.768, 0.888, 2.831], [-6.153, 3.553, 2.831], [-7.692, 0.888, 2.831], [-3.077, 3.553, 2.831], [-4.615, 0.888, 2.831], [-0.0, 3.552, 4.715], [-1.539, 0.888, 4.715], [-9.228, 3.552, 4.721], [-10.768, 0.887, 4.716], [-6.154, 3.55, 4.724], [-7.692, 0.886, 4.717], [-3.079, 3.553, 4.721], [-4.616, 0.886, 4.717], [-10.768, 4.44, 5.342], [0.0, 1.776, 5.337], [-7.689, 4.444, 5.355], [-9.229, 1.773, 5.345], [-4.619, 4.444, 5.354], [-6.154, 1.769, 5.351], [-1.539, 4.441, 5.341], [-3.078, 1.774, 5.344], [-6.154, 1.762, 7.236], [-3.075, 1.77, 7.231], [-9.232, 1.769, 7.233], [-1.536, 4.439, 7.228], [-10.771, 4.439, 7.229], [-7.69, 4.445, 7.246], [-4.617, 4.445, 7.245], [-12.307, 1.774, 7.223], [-4.622, 2.665, 7.852], [-7.687, 2.665, 7.853], [-10.771, 2.666, 7.844], [-1.536, 2.666, 7.842], [-3.07, 5.317, 7.877], [-9.238, 5.316, 7.88], [-12.307, 5.328, 7.863], [-6.154, 5.321, 7.92], [-7.69, 2.66, 9.727], [-4.618, 2.66, 9.725], [-1.52, 2.661, 9.734], [-10.79, 2.662, 9.736], [-3.048, 5.305, 9.78], [-9.261, 5.304, 9.786], [-12.308, 0.001, 9.76], [-6.154, 5.31, 9.844], [-9.207, 1.757, 10.286], [-3.103, 1.756, 10.282], [-12.308, 1.761, 10.37], [-6.154, 1.818, 10.413], [-1.496, 4.432, 10.481], [-10.814, 4.431, 10.488], [-4.556, 4.401, 10.5], [-7.751, 4.4, 10.504], [-1.928, 2.624, 12.089], [-10.363, 2.623, 12.103], [-6.148, 0.049, 12.542], [-6.149, 2.284, 12.743], [-8.369, 1.421, 12.902], [-3.926, 1.419, 12.895], [-4.181, 4.334, 12.891], [-8.113, 4.331, 12.904], [-12.297, 4.38, 12.884], [-12.3, 1.334, 12.919], [-10.24, 0.654, 14.115], [-2.056, 0.652, 14.111], [-2.011, 3.645, 14.268], [-10.277, 3.647, 14.283], [-6.155, 3.896, 14.555], [-4.119, 2.44, 14.983], [-8.171, 2.425, 14.999], [-12.298, 2.384, 15.007], [-4.277, 5.105, 15.672], [-8.057, 5.085, 15.699], [-12.296, 5.044, 15.75], [-2.034, 1.02, 16.458], [-6.165, 1.007, 16.484], [-10.252, 1.013, 16.467], [-2.062, 3.373, 16.638], [-6.157, 3.34, 16.782], [-10.23, 3.368, 16.656], [-4.091, 1.647, 17.714], [-8.212, 1.646, 17.735], [-12.296, 1.679, 17.748], [-4.075, 4.054, 17.858], [-8.226, 4.046, 17.932], [-12.294, 4.03, 17.93], [-2.023, 5.293, 18.62], [-6.156, 5.304, 18.673], [-10.268, 5.303, 18.647], [-2.041, 2.63, 19.372], [-6.164, 2.616, 19.426], [-10.241, 2.638, 19.399], [-4.094, 1.344, 20.089], [-8.211, 1.379, 20.145], [-12.291, 1.37, 20.135], [-4.096, 4.32, 20.241], [-8.21, 4.339, 20.336], [-12.291, 4.322, 20.335], [-2.035, 0.692, 21.346], [-6.158, 0.682, 21.379], [-10.25, 0.713, 21.383], [-2.045, 3.658, 21.542], [-6.151, 3.665, 21.566], [-10.251, 3.664, 21.583], [-4.094, 2.371, 22.237], [-8.19, 2.386, 22.34], [-12.31, 2.378, 22.335]]}}], "notes_on_the_results": {"notes": ["the search could add or remove atoms at the chemical potentials given, as if from a reservoir, and the interface energy includes what that gained; had the two crystals been their only source, with pure elements left over, the same cells would give 1.71 J/m², or less if those elements reacted in turn"]}, "run_times": ["structure search with the learned potential PET-MAD, 2 runs (191 to 224 atoms): 882 to 1,168 s each on 16 vCPUs (AMD EPYC).", "r²SCAN relaxation in our DFT code, 2 runs (191 to 224 atoms): 129 to 372 s each on 16 vCPUs (AMD EPYC).", "r²SCAN single point in our DFT code (191 atoms): 896 s on 16 vCPUs (AMD EPYC).", "r²SCAN single point in our DFT code (224 atoms): 482 s on 16 vCPUs (Intel Xeon)."]}